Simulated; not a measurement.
{"formula": "Ba2MoF8", "space_group": "C2/m", "property": "band gap and magnetic moments under pressure", "method": {"name": "r²SCAN+U (U = 2.7 eV on Mo), from cells of slightly less and more volume with the shape and atoms relaxed, at 0 K", "program": "dft", "known_error": "In our tests of r²SCAN on nine mostly stiff crystals without moments, the gap's dE/d ln V was on average 1.0 eV from the measured one and its dE/dP 7 meV per GPa, though a soft crystal's error per GPa can be many times that, and those tests say nothing of a magnet's slopes."}, "notes": ["The remaining notes are on the crystal's structure and ground state.", "The gap in r²SCAN+U may be too narrow, but a U on Mo or W can also open a gap in a crystal that is really a metal.", "r²SCAN+U can choose the wrong magnetic order, or give one to a crystal that really has none."], "caution": "Some of these results are doubtful; see the notes after them.", "values": {"gap_slope_with_pressure_meV_per_GPa": -4.5, "gap_slope_with_log_volume_eV": 0.22, "least_direct_gap_slope_with_log_volume_eV": -0.08, "log_moment_slope_with_log_volume": 0.02, "hydrostatic_bulk_modulus_GPa": 49.2}, "structure": {"cell": {"a": 10.755, "b": 7.99, "c": 4.962, "beta": 109.28}, "sites": [["Ba", "4i", 0.3367, 0, 0.6404], ["Mo", "2a", 0, 0, 0], ["F", "4i", 0.1107, 0, 0.7652], ["F", "4i", 0.4107, 0, 0.1924], ["F", "8j", 0.1224, 0.168, 0.2492]], "relaxed_in": "r²SCAN+U (U = 2.7 eV on Mo)", "starting_structure": "a calculated one from the Alexandria database"}, "ground_state": {"method": "r²SCAN+U", "program": "dft", "energy_above_hull_meV_per_atom": 34, "band_gap_eV": 1.86, "magnetic_order": "ferromagnetic", "kind_of_order_is_decided_in_this_method": false}, "notes_on_the_results": {"notes": ["With 2% less and more volume (steps of 0.02 in ln V), and the shape and atoms relaxed, in the same magnetic order, the pressure changes by +1.04 and −0.93 GPa, which is a bulk modulus of 49.2 GPa. Each 1% of volume changes a by 0.30%, b by 0.45% and c by 0.30%, and the angles too.", "The r²SCAN+U gap changes by −5 meV when squeezed and by +4 meV when stretched, so dE/d ln V is 0.22 eV and dE/dP is −4.5 meV per GPa.", "The least direct gap changes by +2 meV when squeezed and by −1 meV when stretched, so its dE/d ln V is −0.08 eV and its dE/dP is 1.6 meV per GPa.", "The integral of the spin density's size, which is 0.19 μB per atom, changes by −0.05% when squeezed and by +0.04% when stretched, so d ln m/d ln V is 0.02. The net moment doesn't change.", "A small strain leads to a lower energy, so the structure may be unstable, and these results are for it with its symmetry kept.", "A slope of under 1 eV in the volume is within the method's error, so even its sign is unsure.", "The remaining notes are on the crystal's structure and ground state.", "The magnetic order is undecided, since the lowest states are too close to rank with confidence.", "The gap depends on the order: in r²SCAN+U and on the same k-points, another state, with opposed spins and no net moment, has a gap that is 0.09 eV wider."]}, "run_times": {"this_property": ["r²SCAN+U relaxation in a fixed cell, 7 runs (11 atoms, 200 k-points, spin-polarised): from 29 s (3 steps) to 42 s (5 steps) on 16 vCPUs (AMD EPYC), summing to 3.9 min.", "r²SCAN+U single point with band energies, 3 runs (11 atoms, 200 k-points, bands at 53 k-points, spin-polarised): 18 to 25 s each on 16 vCPUs (AMD EPYC), summing to 64 s.", "Together these used 79 vCPU-minutes."]}}